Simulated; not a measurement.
{"formula": "CdZn4O5", "space_group": "I-4m2", "property": "relaxed structure and formation energy", "method": {"name": "r²SCAN", "program": "dft", "known_error": "On oxides and halides in our tests, it missed measured formation enthalpies by 0.07 eV per atom and volumes by 1% on average. Its competing phases and elements may have used one too. Put on one zero, their energies agreed within 0.13 meV per atom in nine of ten, but about one magnetic run in fifty ended in another state."}, "notes": ["A learned potential took the relaxation's first steps, and DFT finished it. No distortion of lower symmetry was looked for, except any that an order of spins or orbitals brings, so the crystal may be unstable against one.", "The hull is built from a list of measured and predicted phases of these elements, in the same method. Most of those were relaxed by a learned potential and then loosely by DFT, which in a few left the potential's cell as it was.", "A label such as Zn1 counts that element's sites, in the structure's order.", "The formation energy is relative to hcp Cd, hcp Zn and O₂ molecules.", "Our list of phases has no other structure of this formula, so none was compared.", "The gap of an oxide of Zn, Cd, In or tetravalent Sn in r²SCAN is often half the real one."], "values": {"formation_energy_eV_per_atom": -1.523, "energy_above_hull_meV_per_atom": 38, "cohesive_energy_eV_per_atom": 3.64, "band_gap_eV": 0.72, "gap_is_direct": true, "least_direct_gap_eV": 0.72, "density_g_per_cm3": 5.99, "volume_Å3_per_atom": 12.59, "magnetic_order": "none", "dimensions_of_bonding": 3, "is_polar": false, "nearest_neighbours_Å": {"Zn–O": 1.97, "Cd–O": 2.18}, "neighbours": {"Cd": "4 O at 2.18 Å [CdO₄ tetrahedron, angles 97 to 116°]", "Zn1": "4 O at 1.98 Å [ZnO₄ tetrahedron]", "Zn2": "4 O (2 at 1.97 and 2 at 1.98 Å) [ZnO₄ tetrahedron]", "O1": "4 Zn at 1.98 Å", "O2": "2 Zn at 1.97 Å (112° apart) and 2 Cd at 2.18 Å", "O3": "4 Zn at 1.98 Å"}, "shortest_distances_of_other_pairs_Å": {"Zn–Zn": 3.2, "Cd–Cd": 3.28, "Cd–Zn": 3.44}, "lowest_mixture_of_other_formulas": [{"formula": "ZnO", "space_group": "P6_3mc", "share_of_atoms": 0.8, "formation_energy_eV_per_atom": -1.636, "structure_is_from": "the Materials Project"}, {"formula": "CdO", "space_group": "Fm-3m", "share_of_atoms": 0.2, "formation_energy_eV_per_atom": -1.257, "structure_is_from": "the Materials Project"}], "energy_above_that_mixture_meV_per_atom": 38}, "structure": {"cell": {"a": 3.276, "c": 23.46}, "sites": [["Cd", "2a", 0, 0, 0], ["Zn", "4e", 0, 0, 0.2028], ["Zn", "4e", 0, 0, 0.3914], ["O", "2c", 0, 0.5, 0.25], ["O", "4f", 0, 0.5, 0.0615], ["O", "4f", 0, 0.5, 0.6557]], "relaxed_in": "r²SCAN", "before_relaxation": {"source": "a calculated one, made by putting other elements into a structure from the Materials Project or the Crystallography Open Database and relaxing it with the learned potential PET-OMat", "space_group": "I-4m2", "cell": {"a": 3.335, "c": 23.769}, "sites": [["Cd", "2a", 0, 0, 0], ["Zn", "4e", 0, 0, 0.2027], ["Zn", "4e", 0, 0, 0.3919], ["O", "2c", 0, 0.5, 0.25], ["O", "4f", 0, 0.5, 0.0613], ["O", "4f", 0, 0.5, 0.6555]]}}, "notes_on_the_results": {"notes": ["Through its 4 O, Cd shares corners with 4 Cd (Cd–O–Cd 97°) and 8 Zn. Through its 4 O, Zn1 shares corners with 12 Zn (Zn–O–Zn 108 to 112°). Through its 4 O, Zn2 shares corners with 4 Cd and 8 Zn (Zn–O–Zn 108 to 112°).", "No moments survive from a start with parallel spins.", "The band gap is direct, at Γ."]}, "run_times": {"relaxation_and_ground_state": ["The learned potential PET-MAD, first guess at the structure, which DFT may not use (10 atoms): 18 s on 4 vCPUs (AMD EPYC).", "r²SCAN single point, 3 runs (10 atoms): from 7 s (392 k-points) to 13 s (288 k-points) on 4 vCPUs, summing to 28 s.", "r²SCAN relaxation (10 atoms, 243 k-points, 4 steps): 16 s on 4 vCPUs (Intel Xeon 6975P-C).", "r²SCAN single point with band energies, 2 runs (10 atoms, 200 k-points): 5 s (bands at 3 k-points) and 13 s (bands at 106 k-points) on 4 vCPUs (AMD EPYC 9R45).", "Together these used 5.3 vCPU-minutes."]}}